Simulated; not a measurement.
{"formula": "Y6RhAl2", "space_group": "P-62m", "property": "relaxed structure and formation energy", "method": {"name": "r²SCAN", "program": "dft", "known_error": "On alloys and other crystals with few anions or none in our tests, it missed measured formation enthalpies by 0.05 eV per atom and volumes by 1.5% on average. Its competing phases and elements may have used any of our builds. Put on one zero, their energies agreed within 0.13 meV per atom in nine of ten, but about one magnetic run in fifty ended in another state."}, "notes": ["A learned potential took the relaxation's first steps, and DFT finished it. No distortion of lower symmetry was looked for, except any that an order of spins or orbitals brings, so the crystal may be unstable against one.", "The hull is built from a list of measured and predicted phases of these elements, in the same method. Most of those were relaxed by a learned potential and then loosely by DFT, which in a few left the potential's cell as it was.", "In our tests the cohesive energies of 22 transition metals missed by 0.4 eV per atom on average, and a compound carries its elements' errors in proportion.", "The states at the Fermi level are averaged over about 0.1 eV.", "A label such as Y1 counts that element's sites, in the structure's order.", "The formation energy is relative to hcp Y (ferromagnetic in r²SCAN, unlike the real metal; the moments lower that metal by about 40 meV per Y atom), fcc Rh and fcc Al.", "Our list of phases has no other structure of this formula, so none was compared.", "r²SCAN can give a metal moments that are too large, or that the real one lacks, and can choose the wrong order."], "structure": {"cell": {"a": 8.561, "c": 3.809}, "sites": [["Y", "3f", 0.4048, 0, 0], ["Y", "3g", 0.7552, 0, 0.5], ["Rh", "1a", 0, 0, 0], ["Al", "2d", "1/3", "2/3", 0.5]], "relaxed_in": "r²SCAN", "before_relaxation": {"source": "a calculated one from the Alexandria database", "space_group": "P-62m", "cell": {"a": 8.496, "c": 3.822}, "sites": [["Y", "3f", 0.3979, 0, 0], ["Y", "3g", 0.7502, 0, 0.5], ["Rh", "1a", 0, 0, 0], ["Al", "2d", "1/3", "2/3", 0.5]]}}, "values": {"formation_energy_eV_per_atom": -0.421, "energy_above_hull_meV_per_atom": 46, "cohesive_energy_eV_per_atom": 4.57, "band_gap_eV": 0.0, "states_at_fermi_level_per_eV_per_atom": 0.95, "unenhanced_sommerfeld_coefficient_mJ_per_K2_per_mol_of_atoms": 2.25, "density_g_per_cm3": 4.74, "volume_Å3_per_atom": 26.87, "magnetic_order": "ferromagnetic", "kind_of_order_is_decided_in_this_method": true, "net_moment_μB_per_formula_unit": 2.51, "dimensions_of_bonding": 3, "is_polar": false, "nearest_neighbours_Å": {"Y–Rh": 2.83, "Y–Al": 3.22}, "neighbours": {"Y1": "4 Al at 3.22 Å, 1 Rh at 3.47 Å and 8 Y (2 at 3.55, 4 at 3.57 and 2 at 3.81 Å)", "Y2": "2 Rh at 2.83 Å (85° apart), 2 Al at 3.30 Å and 8 Y (2 at 3.55, 4 at 3.57 and 2 at 3.63 Å)", "Rh": "9 Y (6 at 2.83 and 3 at 3.47 Å)", "Al": "9 Y (6 at 3.22 and 3 at 3.30 Å)"}, "shortest_distances_of_other_pairs_Å": {"Rh–Rh": 3.81, "Al–Al": 3.81}, "lowest_mixture_of_other_formulas": [{"formula": "Y4RhAl", "space_group": "F-43m", "share_of_atoms": 0.667, "formation_energy_eV_per_atom": -0.531, "structure_is_from": "Alexandria"}, {"formula": "Y2Al", "space_group": "Pnma", "share_of_atoms": 0.333, "formation_energy_eV_per_atom": -0.336, "structure_is_from": "the Materials Project"}], "energy_above_that_mixture_meV_per_atom": 46}, "run_times": {"relaxation_and_ground_state": ["The learned potential PET-MAD, first guess at the structure, which DFT may not use (9 atoms): 12 s on 4 vCPUs (Intel Xeon).", "r²SCAN single point, 8 runs: from 7 s (9 atoms, 144 k-points, light settings) to 89 s (9 atoms, 144 k-points, spin-polarised, light settings) on 4 vCPUs (AMD EPYC), summing to 5.6 min.", "r²SCAN single point, 5 runs (spin-polarised, light settings): from 22 s (18 atoms, 72 k-points) to 73 s (18 atoms, 80 k-points) on 16 vCPUs (AMD EPYC), summing to 3.4 min.", "r²SCAN relaxation, 4 runs (spin-polarised): from 22 s (9 atoms, 250 k-points, 5 steps) to 1.8 min (18 atoms, 234 k-points, 3 steps) on 16 vCPUs (AMD EPYC), summing to 4.3 min.", "r²SCAN single point with band energies (9 atoms, 468 k-points, bands at 108 k-points, spin-polarised): 24 s on 16 vCPUs (AMD EPYC).", "Together these used 2.6 vCPU-hours."]}}